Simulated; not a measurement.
{"formula": "YTaO4", "space_group": "C2/c", "property": "point defect", "of": {"defect": "N on O's site", "site": ["O", "8f", 0.2426, 0.4686, 0.2118]}, "method": {"name": "HSE06 supercell at one k-point, with the atoms held where r²SCAN left them after a search in PBEsol, and corrected for its size", "program": "VASP 6.6.1, with our DFT code for the band gap and the permittivities, and pydefect 0.10.1 for the correction", "known_error": "Only two deep acceptors' levels were checked, which were 0.06 and 0.13 eV deeper than measured."}, "notes": ["Only the nearest neighbours are listed, so longer bonds may be left out.", "In such a compound of Ta, HSE06's gap may be too wide as well as too narrow, and the levels' depths err with it.", "The remaining notes are on the crystal's structure and ground state.", "In a wide-gap oxide of Ti, V, Nb, Ta, Mo or W, the gap in r²SCAN is typically 0 to 15% below the measured edge of absorption, by our tests."], "caution": "Some of these results are doubtful; see the notes after them.", "structure": {"cell": {"a": 6.99, "b": 10.966, "c": 5.06, "beta": 130.65}, "sites": [["Y", "4e", 0, 0.1314, 0.25], ["Ta", "4e", 0, 0.6018, 0.25], ["O", "8f", 0.1575, 0.2903, 0.6607], ["O", "8f", 0.2426, 0.4686, 0.2118]], "relaxed_in": "r²SCAN", "starting_structure": "a calculated one from the Materials Project"}, "values": {"host_band_gap_eV": 5.71, "stable_charges": null, "transition_levels": [{"charges": "+3/+2", "above_valence_band_eV": 1.19, "below_conduction_band_eV": 4.52}, {"charges": "+2/-1", "above_valence_band_eV": null, "below_conduction_band_eV": null}]}, "ground_state": {"method": "r²SCAN", "program": "our DFT code", "energy_above_hull_meV_per_atom": 0, "magnetic_order": "none"}, "notes_on_the_results": {"notes": ["Charges from +3 to −1 were calculated, in a supercell of 60 atoms whose images lie 9.8 Å apart. There, at one mean-value k-point, away from Γ, VASP relaxed 15 defect structures with PBEsol, and then, with r²SCAN, the best at each charge that the defect held. A relaxation stops, often at its first step in the second functional, once it is predicted to gain under 4 meV more in the first or 8 meV in the second, and that gain is counted. One that runs out of steps may have up to 50 meV left. The size correction (after Kumagai and Oba) uses a static permittivity of 13 to 29 by axis. Of two sites it is on the one that is lowest at a charge of −1, by 0.37 eV in PBEsol. Its other charges were started only there, and on another site its levels may differ.", "VASP then ran HSE06 on five of the defect's structures and on the perfect cell, with the atoms held. Those are the states that were stable in r²SCAN or might become so, and the hybrid hasn't tested any other charge. The valence-band top is the perfect cell's highest level, moved by r²SCAN's step from its k-point to the true top, and the gap of 5.7 eV is HSE06's by our DFT code. These values leave out spin–orbit coupling, which hardly changes the ground state's gap.", "The study in r²SCAN has these doubts. The closed shell at a charge of +1 came out unstable beside a stable open one, from whose structure it wasn't started. So a lower form or spin of it may have been missed, and its energy and levels aren't settled. The hybrid ran only on its structures, so a level beside a charge of +1 isn't settled here either.", "As the Fermi level rises through the gap, the defect's charge seems to go from +3 to +2, then −1. (+3/+2) lies 1.19 eV above the valence-band top and 4.52 eV below the conduction-band bottom. (+2/−1) isn't settled, and came out 1.88 eV above the valence-band top and 3.84 eV below the conduction-band bottom. It takes more than one electron at once (negative U), and there the charge +1 lies 0.18 eV higher and 0 lies 0.03 eV higher.", "Counting from the valence-band top, the study from r²SCAN's energies, in the same gap, has (+3/+2) at 0.97 eV; (+2/0) at 1.76 eV; (0/−1) at 1.90 eV. Not all of that study's levels are settled.", "At a charge of −1, it has 2 Ta at 1.93 to 2.16 Å and 2 Y at 2.32 to 2.40 Å, where O had 2 Ta at 1.94 to 2.34 Å and 2 Y at 2.34 to 2.45 Å. At a charge of +2, with one unpaired electron and 66% of the atoms' spin on one N, it has 1 O at 1.39 Å, 1 Ta at 2.10 Å and 1 Y at 2.40 Å, where O had 2 Ta at 1.94 to 2.34 Å and 2 Y at 2.34 to 2.45 Å (of which 1 Y is now 3.37 Å away and 1 Ta is now 3.09 Å away), and lies 1.2 Å off the site. At a charge of +3, it has 2 O at 1.47 Å and 1 Y at 2.36 Å, where O had 2 Ta at 1.94 to 2.34 Å and 2 Y at 2.34 to 2.45 Å (of which 1 Y is now 3.44 Å away and 2 Ta are now 2.19 to 2.91 Å away), and lies 1.1 Å off the site, and one O atom has moved 1.1 Å towards the defect's site.", "Another form of this crystal is 4 meV per atom lower, so this one may be unstable to a distortion that this supercell can't hold."]}, "run_times": {"this_property": ["Our DFT code, r²SCAN single point (12 atoms, 75 k-points): 8 s on 4 vCPUs (AMD EPYC).", "Our DFT code, HSE06 single point with band energies (12 atoms, 45 k-points, bands at 4 k-points): 39 s on 16 vCPUs (AMD EPYC).", "Our DFT code, r²SCAN single point with band energies (12 atoms, 147 k-points, bands at 4 k-points): 11 s on 4 vCPUs (AMD EPYC).", "Our DFT code, r²SCAN DFPT Γ-point phonons, permittivity and Born charges with their ground state (12 atoms, 75 k-points, further k-points of its own for the field's response): 18 s on 16 vCPUs (AMD EPYC).", "pydefect, finite-size charge corrections, 20 runs: 2 to 3 s each on 4 vCPUs (AMD EPYC), summing to 47 s.", "Its runs, timed or not, include those on the perfect crystal, and the semilocal search for the defect's structures."]}}